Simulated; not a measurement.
{"formula": "Sc6Zn2ON", "space_group": "Fm-3m", "property": "Bader charges", "method": {"name": "r²SCAN, with Bader's analysis of the density", "program": "our DFT code", "known_error": "In our tests on over 100 crystals, our DFT code's and VASP's mean charges of an element differed by 0.01 e in the median, and by about 0.3 e at most, in perchlorates, where our DFT code's match a calculation with all the electrons."}, "notes": ["A Bader charge is not an oxidation state: in a salt it's usually smaller, and in an alloy it also counts how the atoms share the space.", "Our own script averages the atoms' charges, and gives any maximum of the density on a bond between two like atoms of a non-metal or metalloid to those atoms.", "Electrons between the atoms, as in an electride, count as an atom's unless the density has a maximum there."], "values": {"mean_charges_e": {"Sc": 1.42, "Zn": -2.41, "O": -1.59, "N": -2.09}, "mean_basin_volumes_Å3": {"Sc": 12.3, "Zn": 33.3, "O": 12.1, "N": 14.0}}, "structure": {"cell": {"a": 8.732}, "sites": [["Sc", "24e", 0.2518, 0, 0], ["Zn", "8c", 0.25, 0.25, 0.25], ["O", "4a", 0, 0, 0], ["N", "4b", 0.5, 0.5, 0.5]], "relaxed_in": "r²SCAN", "starting_structure": "a calculated one from the Alexandria database"}, "ground_state": {"method": "r²SCAN", "program": "our DFT code", "energy_above_hull_meV_per_atom": 0, "magnetic_order": "none"}, "run_times": {"this_property": ["Our DFT code, r²SCAN single point with Bader charges (10 atoms, 8×8×8 k-mesh): 17 s on 4 vCPUs (AMD EPYC)."]}}